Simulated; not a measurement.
{"film": "amorphous In–Ga–Zn oxide (In:Ga:Zn = 4:1:1)", "defect": "an oxygen vacancy", "series": "Oxygen vacancies in amorphous In–Ga–Zn oxide (In:Ga:Zn = 4:1:1), from site to site", "method": "Plane-wave PAW DFT in our DFT code, at the one k-point (¼, ¼, ¼) and at the film's own fixed lattice. r²SCAN found the structures, with the middle of a smooth cutoff at 330 eV in the searches and then at 540 eV. HSE06, DD-PBE0 and HISS are single points at those structures, at 510 eV. DD-PBE0 has 1/ε∞ = 0.257 of exact exchange, by the film's calculated ε∞, and HISS is a double range-separated hybrid. An even number of electrons was relaxed without spin, and then tested for a lower magnetic state in r²SCAN, but in the hybrids only at saddles with a narrow gap. \"HSE06, relaxed\" is no single point, but has each structure converged again in HSE06. At each charge DFT relaxed starting structures about the site, and for a full shell that stayed there a learned potential proposed more. The lowest form at the site was taken, which needn't be the lowest in the cell. Where hops were searched, it then settled, step by step, into any lower minimum that it reaches with its electrons kept, either over less than 0.2 eV or, if that minimum is no hop away, by a way no higher than its lowest hop. Values are for the settled form unless they say otherwise. A vacancy lies at that O site of the perfect film which is left over when all O are matched to those by the least movement, so it can move while trapped electrons stay on some of the same metals. An ionised one often settles at another site, and its main level then includes that move. Annealing, which wasn't done, would let an ionised one find lower sites and the glass close up further about it, and so raise its levels. A formation energy has the Fermi level at the conduction edge, counts O from ½O₂ and H from ½H₂ at rest, and has Kumagai and Oba's correction for a charge's images. A level (q/q′) is the Fermi level at which those charges tie. Levels are counted from the same method's conduction edge in the perfect cell, with its atoms at rest, so a negative one is in the gap and a positive one in the band. That edge is at Γ, from a 2×2×2 mesh. Electrons that spread over more than a quarter of the atoms are the band's, and give no value. Atoms' shares and charges, lengths and harmonic wavenumbers are r²SCAN's. A free energy adds the ideal gas and three modes for each atom that comes or goes, and no other change in the film's vibrations or edges. To see whether the glass itself had relaxed, each full shell's form was undone, with any missing O put back in the best of up to 25 holes. A form one hop away wasn't, and may include such a gain. It's the end of one of the lowest few hops, and others may end lower. In, Ga and Zn count as bonded to O within 2.65, 2.35 and 2.5 Å, and to H within 2.45, 2.2 and 2.25. A bond to O is broken or made if it passes that by 0.15 Å on both sides. Coordinates are in Å from the O, the vacant site, the H or the middle of two H.", "film's_making": "The film is modelled by 7 cubic, periodic and stoichiometric cells of 174 atoms, with no surface and no hydrogen of their own. A learned potential cooled each from a melt, at 10 K/ps from 1,900 to 700 K, at no pressure. 1 more of this film's cells was dropped for beginning to crystallise. r²SCAN relaxed the cells to zero pressure, though a cube keeps a shear stress of about 1 GPa, and aged them: it put a vacancy (neutral, and +2) or a proton at each O, or a hydride beside each metal atom, relaxed, undid that and relaxed again, and kept any form that was over 0.04 eV lower with no O–O or metal–metal bond. A wider search can still find lower ones. A sputtered or ALD film isn't made so, and its structure may differ.", "known_errors": "At 34 sites r²SCAN's search was repeated with twice the effort and another seed. Of their 60 forms, 49 kept their energy within 0.05 eV. Seven came out lower, by up to 0.4 eV (about 30% of r²SCAN's gap), and four higher, by up to 0.75. Forms in five compositions were relaxed again in cells eight times as large, in r²SCAN at the lower cutoff and with no new search. Some bare vacancies then gave their electrons to the band, and fell by 0.4 to 1.5 eV (30% of r²SCAN's gap or more), so the small cell can hold forms that a film wouldn't. They were all three neutral ones whose filled level lay within 0.3 eV of the conduction edge, three of 13 from there to 0.7, and seven of nine at +1 within 0.6, but none of 13 deeper forms. With electrons kept at the defect, 39 levels moved by 0.05 eV (root mean square; 4% of that gap), and 81 formation energies by 0.06, but 20 others, in which more than five atoms move over 0.5 Å, by 0.18 (15%). At the same structures, 16 r²SCAN levels differed in VASP by 0.04 eV, and 40 formation energies by 0.07 (root mean squares; 3 and 5% of the gap). From each method's conduction edge, 29 levels lay on average 0.57 eV higher in r²SCAN than in the RPA with G₀W₀'s edge, and 0.40 higher in HSE06 (19 and 14% of G₀W₀'s gap). DD-PBE0's and HISS's differed from the RPA's by 2 and 5% of it (root mean squares), though their gaps are 17% wider. Where the ionised vacancy barely stays at its site, how far it settles depends on the search. ", "lab_check": "We found no measured thermodynamic level or formation energy of this defect in an amorphous film, so those and their trends with composition are unchecked. In crystalline ZnO, each method makes the vacancy deep, with no stable +1 charge, as is observed. Its filled level's depth there was 32% (1.0 eV) less than its absorption peak's energy in HSE06, which misses our bar of 0.8 eV, and 9 to 11% less in DD-PBE0 and HISS. With no bar set, 53 neutral vacancies' filled levels in amorphous InGaZnO₄ were compared with the mean optical depths of states in two sorts of transistor, which were put down to vacancies only by comparison with DFT. On average HSE06's were 17 and 31% too shallow, DD-PBE0's 36 and 13% too deep, and HISS's within 15%. HSE06's gap of amorphous InGaZnO₄ is 21% under measured ones, and DD-PBE0's and HISS's are 8 to 9% over.", "cell": {"atoms": "In48 Ga12 Zn12 O102", "side_Å": 13.17, "film's_density_g/cm³": 6.37}, "site": "cell 5, site 103 (In4), an O that was chosen at random, apart from its cell's others, but its defect then led to a lower form of the cell, in which it needn't be a typical one", "that_O_in_the_perfect_film": {"its_metals_(and_how_many_O_each_has)": "In at 2.14 Å (5 O), In at 2.16 Å (6 O), In at 2.20 Å (5 O), In at 2.23 Å (6 O)", "Bader_charge_e": -1.31, "electron's_potential_energy_over_the_mean_at_O_eV": -0.43, "atoms_within_3.5_Å_xyz": "O 0.00 0.00 0.00; In 0.75 1.85 -0.78; In 1.44 -0.28 1.58; In 0.39 -1.51 -1.55; In -1.63 -1.13 1.01; O 2.37 -0.76 -1.41; O -0.78 -2.76 -0.18; O -0.06 -1.69 2.37; O 2.41 1.48 0.68; O -0.85 1.79 -2.28; O -3.09 -0.06 -0.14; O -2.06 0.55 2.31; O -0.68 3.07 0.22; O -1.04 -0.90 -2.86; In -2.52 0.49 -2.11; O 2.32 -2.24 1.14; O 0.92 1.45 2.98; In -2.48 2.20 1.04"}, "cell's_gap_eV": {"r²SCAN": 1.3, "HSE06": 2.38, "DD-PBE0": 3.14, "HISS": 3.28, "HSE06, relaxed": 2.46}, "calculated_static_permittivity_in_the_correction": 14.0, "charges": [{"charge": "+2", "starting_structures": "29, of which 10 went to another place or bonding", "has_settled_at_another_O_site": {"its_metals_(and_how_many_O_each_has)": "Zn at 1.89 Å (4 O), In at 2.06 Å (4 O), In at 2.12 Å (5 O)", "Bader_charge_e": -1.25, "electron's_potential_energy_over_the_mean_at_O_eV": 0.21}, "from_the_chosen_site_Å": 2.86, "film's_change": {"furthest_move": "O by 2.87 Å", "move_over_0.5_Å": "5 O, 1 Zn and 1 In", "bonds_broken": "5 In–O, 2 Ga–O and 2 Zn–O", "bonds_made": "8 In–O and 1 Zn–O"}, "atoms_within_3.5_Å_xyz": "O 1.49 0.33 0.19; Zn 0.73 1.13 -1.37; In 0.93 -1.70 -0.13; O -0.49 -1.37 1.59; In -2.11 -0.82 -0.02; O -0.93 -2.05 -1.12; O -2.39 0.82 1.34; O -0.59 0.75 -2.78; O -0.34 2.81 -0.97; O 0.08 2.23 2.06; In -0.92 0.50 2.90; In -1.61 2.69 0.65; In 2.19 1.63 1.84; O 1.83 -1.90 -2.10", "formation_energy_eV": {"r²SCAN": 1.62, "HSE06": 1.78, "DD-PBE0": 2.46, "HISS": 2.73, "HSE06, relaxed": 1.91}, "of_which_the_images'_correction_in_r²SCAN_eV": 0.28, "a_lower_form_one_hop_away": {"hop": "the vacancy moves", "barrier_in_r²SCAN_eV": 0.37, "formation_energy_eV": {"r²SCAN": 1.45, "HSE06": 1.53, "DD-PBE0": 2.2, "HISS": 2.44, "HSE06, relaxed": 1.58}}, "formation_energy_at_the_chosen_site,_before_it_settles_eV": {"r²SCAN": 3.6, "HSE06": 3.84, "DD-PBE0": 4.54, "HISS": 5.12, "HSE06, relaxed": 3.9}}, {"charge": "+1", "starting_structures": "5, of which 5 gave electrons to the conduction band", "no_form": "r²SCAN found none here, and the hybrids weren't tried."}, {"charge": "0", "starting_structures": "35, of which 6 gave electrons to the conduction band", "trapped_electrons": {"of_the_highest_filled_level": "In with 4 O has 21% (and gains 0.69 e), In with 5 O has 9% (and gains 0.27 e)", "closest_of_those_metals": "In–In at 2.96 Å, against 3.25 in the perfect film"}, "film's_change": {"furthest_move": "O by 1.31 Å", "move_over_0.5_Å": "3 O, 2 In and 1 Ga", "bonds_broken": "4 In–O and 1 Zn–O", "bonds_made": "5 In–O"}, "atoms_within_3.5_Å_xyz": "In 0.60 1.50 -0.77; In 1.53 -0.23 1.45; In -1.60 -1.15 0.91; O 1.98 -0.83 -1.57; O 0.09 -1.70 2.10; O -0.88 -2.58 -0.46; In 0.29 -1.86 -2.13; O -1.98 0.55 2.24; O -0.77 3.00 0.13; O 2.67 1.42 0.69; O -1.01 1.82 -2.31; O -3.15 0.01 -0.10; O -1.18 -0.70 -2.98; O 1.01 1.51 2.90; In -2.69 0.58 -2.10", "trapped_electrons'_Kohn–Sham_level_eV": {"r²SCAN": -0.34, "HSE06": -0.8, "DD-PBE0": -1.47, "HISS": -1.21, "HSE06, relaxed": -1.0}, "formation_energy_eV": {"r²SCAN": 3.76, "HSE06": 3.52, "DD-PBE0": 3.57, "HISS": 4.1, "HSE06, relaxed": 3.52}, "a_lower_form_one_hop_away": {"hop": "the vacancy moves", "barrier_in_r²SCAN_eV": 1.19, "formation_energy_eV": {"r²SCAN": 3.22, "HSE06": 3.08, "DD-PBE0": 3.11, "HISS": 3.62, "HSE06, relaxed": 3.06}}}], "level_(+2/0)_from_the_conduction_edge_eV": {"r²SCAN": 1.07, "HSE06": 0.87, "DD-PBE0": 0.55, "HISS": 0.68, "HSE06, relaxed": 0.8}, "that_level_with_the_lower_forms_one_hop_away_eV": {"r²SCAN": 0.89, "HSE06": 0.78, "DD-PBE0": 0.46, "HISS": 0.59, "HSE06, relaxed": 0.74}, "stable_charge_at_the_conduction_edge,_before_any_hop": {"r²SCAN": "+2", "HSE06": "+2", "DD-PBE0": "+2", "HISS": "+2", "HSE06, relaxed": "+2"}, "those_methods_agree_on_it": true, "levels_with_every_charge_at_the_chosen_site_eV": {"(+2/0)": {"r²SCAN": 0.08, "HSE06": -0.16, "DD-PBE0": -0.48, "HISS": -0.51, "HSE06, relaxed": -0.19}}, "notes": ["Adding this defect and undoing it lowered the cell by 0.25 eV in r²SCAN, so the search began again from the lower cell, in which the chosen O may have moved, and all values are counted from that.", "At charge 0, the film doesn't go back once the defect is undone, but in r²SCAN stays 0.09 eV over where it began."], "note_on_the_runs": "A run of rough relaxations has up to four, with the time of all and the steps of the longest.", "run_times": ["rough r²SCAN relaxations of a search, in our DFT code, 69 runs (173 to 174 atoms): 53 to 928 s each on 8 vCPUs (AMD EPYC, Intel Xeon).", "relaxations with a learned potential, and not DFT, 4 runs (173 atoms): 4 to 8 s each on one shared H100.", "r²SCAN relaxation and single point, in our DFT code, 5 runs (173 to 174 atoms): 178 to 400 s each on 8 vCPUs (AMD EPYC).", "single points in HSE06, DD-PBE0, HISS, with the search for lower states, in our DFT code, 4 runs (173 to 174 atoms): 38 to 49 s each on one H200.", "HSE06 relaxation and single point, in our DFT code, 4 runs (173 to 174 atoms): 21 to 26 s each on one H200.", "rough r²SCAN relaxations of a search, in our DFT code, 2 runs (173 atoms): 540 to 858 s each on 4 vCPUs (Intel Xeon).", "the molecule O₂ in each method, in our DFT code (2 atoms): 58 s on one H200.", "r²SCAN force constants by finite differences, in our DFT code (174 atoms): 337 s on 8 vCPUs (AMD EPYC).", "single points in r²SCAN, HSE06, DD-PBE0, HISS, with the search for lower states, in our DFT code (174 atoms): 130 s on one H200.", "single points in HSE06, with the search for lower states, in our DFT code (174 atoms): 43 s on one H200.", "r²SCAN relaxation and single point, in our DFT code (174 atoms): 18 s on one H200."]}